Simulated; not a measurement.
{"formula": "Mg5TiRh6", "space_group": "Cmmm", "property": "electric field gradients and quadrupole couplings", "method": {"name": "r²SCAN", "program": "dft", "known_error": "In our tests on 74 crystals, 83 quadrupole couplings of various elements lay typically 10% from the measured ones, and within 25% four times in five, though small ones can be far off."}, "notes": ["The gradients are for atoms at rest. Vzz is the tensor's principal value of largest size. A coupling is the size of eQVzz/h, for the isotope's tabulated quadrupole moment Q (Stone, IAEA, INDC(NDS)-0833, 2021). A site's number counts its element's sites in the structure's order."], "caution": "Some of these results are doubtful; see the notes after them.", "values": {"sites": {"Mg1": {"Vzz_1e21_V_per_m2": 0.56, "asymmetry": 0.46, "isotope": "25Mg", "quadrupole_coupling_size_MHz": 2.71, "highest_NQR_line_MHz": 0.783}, "Mg2": {"Vzz_1e21_V_per_m2": -0.27, "asymmetry": 0.83, "isotope": "25Mg", "quadrupole_coupling_size_MHz": 1.29, "highest_NQR_line_MHz": 0.351}, "Mg3": {"Vzz_1e21_V_per_m2": 0.12, "asymmetry": 0.93, "isotope": "25Mg", "quadrupole_coupling_size_MHz": 0.556, "highest_NQR_line_MHz": 0.149}, "Ti": {"Vzz_1e21_V_per_m2": 0.33, "asymmetry": 0.32, "Vzz_axis": "along a", "isotope": "49Ti", "quadrupole_coupling_size_MHz": 1.98, "highest_NQR_line_MHz": 0.42}, "Rh1": {"Vzz_1e21_V_per_m2": -3.62, "asymmetry": 0.16}, "Rh2": {"Vzz_1e21_V_per_m2": 3.89, "asymmetry": 0.12}}}, "structure": {"cell": {"a": 4.362, "b": 13.04, "c": 6.186}, "sites": [["Mg", "2a", 0, 0, 0], ["Mg", "4i", 0, 0.3328, 0], ["Mg", "4j", 0, 0.3304, 0.5], ["Ti", "2d", 0, 0, 0.5], ["Rh", "4l", 0, 0.5, 0.2587], ["Rh", "8n", 0, 0.1621, 0.255]], "relaxed_in": "r²SCAN", "starting_structure": "a calculated one from the Alexandria database"}, "ground_state": {"method": "r²SCAN", "program": "dft", "energy_above_hull_meV_per_atom": 0, "magnetic_order": "none"}, "notes_on_the_results": {"notes": ["At Mg1, Mg2, Mg3, Rh1 and Rh2, a coarser mesh of k-points may change the gradient by up to a quarter, or by 0.04 × 10²¹ V/m² where it is small.", "Where the asymmetry is near 1, Vzz's sign and axis say little."]}, "run_times": {"this_property": ["r²SCAN single point with electric field gradients (12 atoms, 1,050 k-points): 19 s on 16 vCPUs (AMD EPYC).", "r²SCAN single point with electric field gradients (12 atoms, 480 k-points): 30 s on 4 vCPUs (AMD EPYC).", "Together these used 7.1 vCPU-minutes."]}}